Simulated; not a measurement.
{"formula": "BaAu2BiSb", "space_group": "P2_1/m", "property": "Mössbauer parameters", "of": {"nucleus": "121Sb"}, "method": {"name": "r²SCAN+rVV10", "program": "dft", "known_error": "In our tests its isomer shifts missed 16 measured ones by 0.5 mm/s on average, and its quadrupole couplings missed 83 measured ones of various elements, three of them Sb's, by 10% in the median."}, "notes": ["The parameters are for atoms at rest. Velocities are for the γ ray of 37.13 keV. The coupling is eQVzz, for the ground level's tabulated quadrupole moment Q of −543 mb (Stone, IAEA, INDC(NDS)-0833, 2021).", "The isomer shift is against InSb, from the density at the nucleus by a straight line that is fitted to the measured shifts of 16 sites. In our tests that line put InSb itself at +0.47 mm/s, and not at zero. How well it ranks similar crystals hasn't been tested.", "Spin–orbit coupling is left out, which can move the gradients at and beside Au, Bi and Sb. In our tests it moved some heavy elements' by next to nothing, and Bi's in Bi₂Se₃ by over half."], "structure": {"cell": {"a": 5.1, "b": 4.891, "c": 10.978, "beta": 91.66}, "sites": [["Ba", "2e", 0.2295, 0.25, 0.2524], ["Au", "2e", 0.2515, 0.25, 0.6172], ["Au", "2e", 0.83, 0.25, 0.0029], ["Bi", "2e", 0.3197, 0.25, 0.8746], ["Sb", "2e", 0.7476, 0.25, 0.5031]], "relaxed_in": "r²SCAN+rVV10", "starting_structure": "a calculated one, made by putting other elements into a structure from the Materials Project or the Crystallography Open Database and relaxing it with the learned potential PET-OMat"}, "values": {"sites": {"Sb": {"isomer_shift_mm_per_s": -1.75, "quadrupole_coupling_mm_per_s": 9.6, "Vzz_1e21_V_per_m2": -21.9, "asymmetry": 0.37, "Vzz_axis": "along c"}}}, "ground_state": {"method": "r²SCAN+rVV10", "program": "dft", "energy_above_hull_meV_per_atom": 48, "magnetic_order": "none"}, "notes_on_the_results": {"notes": ["By Löwdin's projections, Sb's valence shell holds 1.74 s and 3.51 p electrons, of which the p orbital along the axis of Vzz holds 1.31 electrons, and the two across it 1.10 each on average. These counts move charge from anions to cations, so they compare only between sites with like neighbours, and to about 0.03 electron. In our tests such counts followed large changes of a gradient, but not always those of about 10%. In a few test crystals an s electron was worth about −19 mm/s of shift, and a p electron +1.", "The remaining notes are on the crystal's structure and ground state.", "The crystal lies 48 meV per atom above another structure of this formula, one from OQMD in space group P2_1/m too but with its atoms arranged differently."]}, "run_times": {"this_property": ["r²SCAN+rVV10 single point with electric field gradients, 2 runs (10 atoms): 31 s (648 k-points) and 42 s (1,440 k-points) on 16 vCPUs (Intel Xeon).", "r²SCAN+rVV10 single point (10 atoms, 360 k-points): 35 s on 16 vCPUs (Intel Xeon).", "Together these used 29 vCPU-minutes."]}}